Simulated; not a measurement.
{"film": "amorphous SiOₓ with x = 1.75", "guest": "W", "charge": "0", "method": "Plane-wave PAW DFT in our DFT code, at Γ, in fixed periodic cells with one added atom of the guest. Many starts were proposed by a learned potential, and r²SCAN found every structure here, with a cutoff of 330 eV, coarse grids and a held total spin. Energies are single points at those structures, with a free spin and the program's search for lower electronic states, in r²SCAN, r²SCAN+rVV10 and PBEsol at 570 eV, and in HSE06 and DD-PBE0 at 510 eV. (The cutoffs are smooth, and the program's warnings quote their upper ends, 10% higher.) Another method may prefer another site, spin or path than r²SCAN's. DD-PBE0 is PBE0 with 1/ε∞ of exact exchange, here 0.43. A full shell with a wide gap was tested for a magnetic state only in r²SCAN. There is no spin–orbit coupling, and no thermal or zero-point term. A cell's highest filled and lowest empty Kohn–Sham levels are given where they lie at the guest, shifted for its images, which can put them outside the gap.", "cells": "The film is modelled by 5 periodic cells, with no surface, which were chosen from 12 for a low energy and a wide gap. Each was built from chosen groups, with no dangling bond, by Wooten, Winer and Weaire's bond switching on our own rough springs, at a chosen 2.2 g/cm³, so its chemistry is assumed, and a deposited film has more defects. The learned potential PET-MAD-S 1.6 then relaxed each, with or without a brief anneal, and kept whichever of 30 or more local disturbances lowered it, and r²SCAN+rVV10 relaxed it to zero stress. This record uses 2 of them.", "check_against_measurements": "This film and charge haven't been checked. In the method's main check, which it missed, singly charged ions' barriers in SiO₂ and As₂Se₃ were about a quarter too low. Six looser comparisons were from 56% too low to 31% too high, and four disputed or doubtful measurements were missed by factors of 2 to 9.", "known_errors": "Cells' barriers scatter by a median 21% of their mean. A missed chain leaves a barrier too high, and a missed site too low. Searched twice as hard from another seed, 11 barriers under 2.8 eV moved by a mean of 7% (37% at worst). Higher ones are usually too high: 11 moved by a mean of 12% (39% at worst), mostly downwards. The RPA, at r²SCAN's structures, differed from 113 full shells' barriers by a mean of 4%, and VASP's r²SCAN from 14 barriers by 1%. In cells four times as large, 9 barriers at charge +1 moved by a mean of 1.4%, and 3 other saddles weren't found again. Real films have rarer and deeper traps, and other defects, than a few small cells do.", "film_alone": {"atoms_in_a_cell": {"Si": 40, "O": 70}, "density_g_per_cm3": 2.28, "r²SCAN_permittivity_at_Γ_as_a_median_of_three_cells": {"static": 4.16, "optical": 2.35}, "gap_at_Γ_eV": {"r²SCAN": 4.88, "r²SCAN+rVV10": 4.83, "PBEsol": 4.38, "HSE06": 5.78, "DD-PBE0": 8.06}}, "definitions": "A cell's barrier is the highest top on the lowest chain of hops found that takes the guest from its lowest site to a site at least 10 Å away, and counts from the lowest site. The search, in r²SCAN, pulled the guest from the low sites in many directions, ran elastic bands between some of them, converged the saddles that mattered, and relaxed to both sides of each. The other methods were run only at the first site and r²SCAN's one or two highest tops, so they can miss their own highest. It's that atom's own barrier, with no field and no other defect. The charge is the whole cell's, and the barrier has no correction for its images. The film's strain energy is that of its atoms as they stand, with the guest taken away, over the untouched film. Its lasting change compares the last site with the first, each emptied and relaxed. Two of the film's atoms count as bonded up to 0.33 Å over their covalent radii's sum, unless both are Si, Ge, B or P and they share two or more N, O or C neighbours. A bond is listed as broken or made only if their distance also changes by over 0.5 Å, and a metal's contacts with metals, Si or Ge aren't listed.", "this_charge's_mean_energy_over_the_stablest_at_mid-gap_eV": {"r²SCAN": 0.0, "HSE06": 0.0}, "mean_barrier_eV": {"r²SCAN": 3.69, "r²SCAN+rVV10": 3.67, "PBEsol": 3.71, "HSE06": 3.62, "DD-PBE0": 3.69}, "methods_spread_percent_of_r²SCAN's": 2, "methods_agree_on_the_cells'_order": false, "rates": {"about": "log₁₀ of the rate a second of such a move, from each method's mean barrier, with an assumed prefactor of 10¹³ a second, no field, and the film and the charge unchanged. An error of 0.2 eV is 1.5 powers of ten at 400 °C.", "100 °C": {"r²SCAN": -36.8, "r²SCAN+rVV10": -36.6, "PBEsol": -37.1, "HSE06": -35.9, "DD-PBE0": -36.8, "r²SCAN's_slowest_and_fastest_cells": [-40.6, -33.1]}, "400 °C": {"r²SCAN": -14.6, "r²SCAN+rVV10": -14.5, "PBEsol": -14.8, "HSE06": -14.1, "DD-PBE0": -14.6, "r²SCAN's_slowest_and_fastest_cells": [-16.7, -12.5]}}, "by_cell": {"cell 1": {"search": "4 paths that a learned potential proposed, 556 pulls (222 of them drawing together atoms of the film that had lost a bond) and 29 bands met 400 sites and 37 converged saddles, in 32,277 force calls, of which the last 1,277 gained little or nothing.", "barrier_eV": {"r²SCAN": 3.97, "r²SCAN+rVV10": 3.99, "PBEsol": 4.17, "HSE06": 3.78, "DD-PBE0": 3.65}, "r²SCAN": {"lowest_site": {"film's_bonds_changed": {"broken": {"Si–O": 3}}, "neighbours_Å": "O 1.71, O 1.91, O 2.39, Si 2.52, Si 2.56, Si 2.59", "cell's_moment_μB": 0, "highest_filled_level": {"over_the_film's_valence_edge_eV": 0.79, "share_on_the_guest": 0.28}, "lowest_empty_level": {"over_the_film's_valence_edge_eV": 3.16, "share_on_the_guest": 0.46}, "film's_strain_energy_eV": 13.66, "atoms_within_3.6_Å_of_the_guest_xyz": "O 0.33 0.32 -1.64; O 0.21 0.74 1.75; O -1.16 2.08 -0.22; Si 2.35 -0.73 0.57; Si -0.02 -2.56 -0.13; Si -2.50 -0.60 0.31; Si -2.74 1.59 -0.34; O 1.28 2.94 0.24; O -2.64 -0.75 1.95; Si -0.16 3.38 -0.35; O 3.27 0.60 0.75; Si 0.17 0.75 3.37; O 2.40 -1.54 1.97; O 3.06 -1.62 -0.59"}, "highest_top": {"distance_from_the_lowest_site_Å": 6.6, "film's_bonds_changed_since_then": {"broken": {"Si–O": 1}, "made": {"Si–O": 3}}, "neighbours_Å": "O 1.79, O 1.97, Si 2.42", "cell's_moment_μB": 2.0, "guest's_Hirshfeld_moment_μB": 1.51, "highest_filled_level": {"over_the_film's_valence_edge_eV": 2.27, "share_on_the_guest": 0.53}, "lowest_empty_level": {"over_the_film's_valence_edge_eV": 3.4, "share_on_the_guest": 0.68}, "film's_strain_energy_eV": 8.48, "atoms_within_3.6_Å_of_the_guest_xyz": "O -1.73 -0.10 0.47; O 1.33 0.77 -1.22; Si 0.16 -1.79 1.62; Si 1.97 -0.83 -1.84; O -0.98 1.70 -2.16; Si 0.62 1.84 -2.34; Si -2.90 -0.79 -0.46; O 1.53 -1.56 2.50; O -1.07 -1.71 2.70; O 2.21 1.19 2.35; O 1.06 -1.59 -2.93; O 0.06 -3.34 1.07; O 2.92 -1.77 -0.96"}, "hops": [{"top_eV": 3.07, "neighbours_at_the_top_Å": "O 2.06, O 2.21, Si 2.25, Si 2.26, O 2.71, O 2.86", "next_site_eV": 1.89, "neighbours_there_Å": "O 1.86, O 1.93, O 2.42, Si 2.48, Si 2.55", "guest_moves_Å": 2.4, "film's_largest_move_Å": 2.3, "lesser_sites_passed": 5}, {"top_eV": 2.73, "top_is": "the highest point of a pull or a band, as no saddle converged", "neighbours_at_the_top_Å": "O 1.83, Si 2.43, O 2.65, O 2.86", "next_site_eV": 1.71, "neighbours_there_Å": "O 1.92, O 1.94, O 2.14, Si 2.47, Si 2.50", "guest_moves_Å": 3.5, "film's_largest_move_Å": 1.8, "lesser_sites_passed": 1}, {"top_eV": 3.41, "neighbours_at_the_top_Å": "O 1.77, O 2.23, O 2.29, Si 2.41, Si 2.62", "next_site_eV": 1.55, "neighbours_there_Å": "O 1.68, O 2.21, Si 2.40, Si 2.44, O 2.53", "guest_moves_Å": 1.4, "film's_largest_move_Å": 1.7}, {"top_eV": 3.97, "neighbours_at_the_top_Å": "O 1.79, O 1.97, Si 2.42", "next_site_eV": 2.04, "neighbours_there_Å": "O 1.80, O 1.88, Si 2.46, Si 2.50, O 2.73", "guest_moves_Å": 0.9, "film's_largest_move_Å": 2.7}, {"top_eV": 3.88, "top_is": "the highest point of a pull or a band, as no saddle converged", "neighbours_at_the_top_Å": "O 1.87, O 1.87, Si 2.39, O 2.48, Si 2.67", "next_site_eV": 2.0, "neighbours_there_Å": "O 1.94, O 2.00, O 2.14, Si 2.43, Si 2.45, O 2.54, O 2.67", "guest_moves_Å": 3.0, "film's_largest_move_Å": 2.0, "lesser_sites_passed": 1}, {"top_eV": 3.09, "neighbours_at_the_top_Å": "O 1.88, O 1.94, Si 2.42, Si 2.44, O 2.54, O 2.83", "next_site_eV": 2.21, "neighbours_there_Å": "O 1.85, O 1.86, Si 2.35, Si 2.42, O 2.73", "guest_moves_Å": 1.9, "film's_largest_move_Å": 1.3}], "film's_bonds_changed_at_the_end": {"broken": {"Si–O": 1}, "made": {"Si–O": 2}}, "lasting_change_in_the_film_eV": 0.0}}, "cell 2": {"search": "11 paths that a learned potential proposed, 593 pulls (243 of them drawing together atoms of the film that had lost a bond) and 24 bands met 356 sites and 80 converged saddles, in 32,121 force calls, of which the last 824 gained little or nothing.", "barrier_eV": {"r²SCAN": 3.41, "r²SCAN+rVV10": 3.35, "PBEsol": 3.25, "HSE06": 3.46, "DD-PBE0": 3.73}, "r²SCAN": {"lowest_site": {"film's_bonds_changed": {"broken": {"Si–Si": 1, "Si–O": 2}, "made": {"Si–Si": 1}}, "neighbours_Å": "O 1.88, O 1.91, Si 2.34, Si 2.44, Si 2.60", "cell's_moment_μB": 0, "highest_filled_level": {"over_the_film's_valence_edge_eV": 1.09, "share_on_the_guest": 0.32}, "lowest_empty_level": {"over_the_film's_valence_edge_eV": 2.75, "share_on_the_guest": 0.6}, "film's_strain_energy_eV": 10.74, "atoms_within_3.6_Å_of_the_guest_xyz": "O 1.00 0.46 -1.53; O -1.46 0.81 0.92; Si 1.00 -2.05 0.51; Si 1.81 1.08 1.23; Si -0.95 -1.68 1.74; O 1.71 2.57 0.56; O 1.35 1.25 2.78; O 0.04 -3.00 1.49; Si 2.23 0.57 -2.59; Si -2.71 1.53 1.74"}, "highest_top": {"distance_from_the_lowest_site_Å": 7.2, "film's_bonds_changed_since_then": {"broken": {"Si–Si": 1, "Si–O": 1}, "made": {"Si–Si": 1, "Si–O": 2}}, "neighbours_Å": "O 1.74, O 2.22, O 2.30, Si 2.44, Si 2.45", "cell's_moment_μB": 0.0, "guest's_Hirshfeld_moment_μB": 0.05, "highest_filled_level": {"over_the_film's_valence_edge_eV": 1.93, "share_on_the_guest": 0.66}, "lowest_empty_level": {"over_the_film's_valence_edge_eV": 3.25, "share_on_the_guest": 0.6}, "film's_strain_energy_eV": 7.57, "atoms_within_3.6_Å_of_the_guest_xyz": "O -1.17 0.79 1.03; O 0.92 0.10 -2.02; O -1.55 -0.50 -1.62; Si 1.63 1.37 1.19; Si -0.62 0.83 -2.22; Si -1.74 -0.36 2.21; O -0.23 -2.79 -1.34; Si -1.59 -2.09 -1.93; O -0.55 2.46 -2.07; O 2.70 1.89 0.07; O 0.85 2.76 1.61"}, "hops": [{"top_eV": 2.15, "neighbours_at_the_top_Å": "O 1.80, O 2.24, Si 2.30, O 2.31, Si 2.44", "next_site_eV": 0.5, "neighbours_there_Å": "O 1.70, O 2.15, Si 2.31, Si 2.44", "guest_moves_Å": 1.2, "film's_largest_move_Å": 1.8}, {"top_eV": 3.3, "neighbours_at_the_top_Å": "O 1.70, O 1.76, Si 2.54", "next_site_eV": 1.28, "neighbours_there_Å": "O 1.69, O 1.89, O 2.24, Si 2.41", "guest_moves_Å": 2.9, "film's_largest_move_Å": 1.8, "lesser_sites_passed": 5}, {"top_eV": 3.28, "neighbours_at_the_top_Å": "O 1.91, O 1.91, O 2.10, Si 2.29, Si 2.56", "next_site_eV": 0.6, "neighbours_there_Å": "O 1.67, O 2.26, Si 2.46, Si 2.46, O 2.55", "guest_moves_Å": 2.7, "film's_largest_move_Å": 2.5, "lesser_sites_passed": 6}, {"top_eV": 2.68, "top_is": "the highest point of a pull or a band, as no saddle converged", "neighbours_at_the_top_Å": "O 1.89, O 2.11, O 2.40, Si 2.44, O 2.45, Si 2.45", "next_site_eV": 0.3, "neighbours_there_Å": "O 1.83, O 1.87, Si 2.42, Si 2.51", "guest_moves_Å": 1.4, "film's_largest_move_Å": 1.7, "lesser_sites_passed": 2}, {"top_eV": 3.41, "neighbours_at_the_top_Å": "O 1.74, O 2.22, O 2.30, Si 2.44, Si 2.45", "next_site_eV": 1.11, "neighbours_there_Å": "O 1.69, O 2.27, O 2.32, Si 2.43, Si 2.45", "guest_moves_Å": 4.1, "film's_largest_move_Å": 2.0, "lesser_sites_passed": 4}, {"top_eV": 2.76, "neighbours_at_the_top_Å": "O 1.71, O 2.09, Si 2.40, Si 2.46, O 2.72", "next_site_eV": 2.15, "neighbours_there_Å": "O 1.69, O 1.88, O 2.27, Si 2.45", "guest_moves_Å": 2.5, "film's_largest_move_Å": 3.4, "lesser_sites_passed": 2}], "film's_bonds_changed_at_the_end": {"broken": {"Si–Si": 1, "Si–O": 3}, "made": {"Si–Si": 2, "Si–O": 2}}, "lasting_change_in_the_film_eV": 0.44}}}, "doubts": ["Some of these results are doubtful; see the notes after them."], "notes_on_the_results": {"doubts": ["At the highest top in cell 1, the state in r²SCAN, r²SCAN+rVV10, HSE06 and DD-PBE0 has a moment of about 2 μB, but the structure was found with 0.", "The search in cell 1 was still finding lower chains or sites near its end.", "The search in cell 2 was still finding lower chains or sites near its end."]}, "run_times": ["further relaxations at one charge, in r²SCAN at the searches' cutoff, in our DFT code, 2 runs (111 atoms): 121 to 132 s each on one H100.", "a stretch of the search for hops, in r²SCAN at the searches' cutoff, in our DFT code, 4 runs (111 atoms): 378 to 2,833 s each on one H100.", "searches for saddles and their ends with a learned potential, and not DFT, 4 runs (111 atoms): 675 to 763 s each on one shared H100.", "saddles from proposed paths, in r²SCAN at the searches' cutoff, in our DFT code, 2 runs (111 atoms): 187 to 419 s each on one H100.", "bands that could complete a lower chain, in r²SCAN at the searches' cutoff, in our DFT code (111 atoms): 85 s on one H100.", "single points in r²SCAN, with the search for lower states, in our DFT code, 7 runs (110 to 111 atoms): 52 to 1,814 s each on 8 vCPUs (AMD EPYC 9755).", "single points in r²SCAN, then r²SCAN+rVV10, then PBEsol, with the search for lower states, in our DFT code, 6 runs (111 atoms): 291 to 902 s each on 8 vCPUs (AMD EPYC 9755).", "single points in HSE06, then DD-PBE0, with the search for lower states, in our DFT code, 6 runs (111 atoms): 30 to 72 s each on one H100.", "relaxations of the film with the guest taken out, in r²SCAN at the searches' cutoff, in our DFT code, 2 runs (110 atoms): 316 to 396 s each on 4 vCPUs (AMD EPYC 9755)."]}